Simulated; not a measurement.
{"formula": "Sc3Pd12Sn", "space_group": "P4/mmm", "property": "vacancy", "of": {"defect": "Sc vacancy", "site": ["Sc", "1a", 0, 0, 0], "charge": 0}, "method": {"name": "r²SCAN supercell, relaxed in a fixed cell", "program": "dft", "known_error": "In 25 pure metals the vacancy's energy was 0.3 eV from the measured one on average and up to 1.1 eV off; no alloy or metallic compound was checked, and of magnetic compounds only two oxides, whose O vacancies were 0.3 and 0.9 eV too high."}, "notes": ["It is in a supercell of 80 atoms that repeats every 8.9 Å.", "In the compound the chemical potential of Sc is at most its element's, and wherever it is lower, the vacancy costs less by as much.", "An element's sites are numbered in the order in which the structure lists them.", "The values leave out spin–orbit coupling."], "values": {"formation_energy_with_its_atom_put_in_its_element_eV": 4.93, "the_same_with_no_atom_moved_eV": 4.97, "element_as": "hcp Sc (space group P6_3/mmc, ferromagnetic in r²SCAN, unlike the real metal; the moments lower that metal by about 40 meV per Sc atom)", "change_of_net_moment_muB": 0.0}, "structure": {"cell": {"a": 3.985, "c": 15.897}, "sites": [["Sc", "1a", 0, 0, 0], ["Sc", "2g", 0, 0, 0.2486], ["Pd", "1c", 0.5, 0.5, 0], ["Pd", "1d", 0.5, 0.5, 0.5], ["Pd", "2h", 0.5, 0.5, 0.25], ["Pd", "4i", 0, 0.5, 0.1246], ["Pd", "4i", 0, 0.5, 0.3742], ["Sn", "1b", 0, 0, 0.5]], "relaxed_in": "r²SCAN", "starting_structure": "a calculated one from the Alexandria database"}, "ground_state": {"method": "r²SCAN", "program": "dft", "energy_above_hull_meV_per_atom": 0, "magnetic_order": "none"}, "notes_on_the_results": {"notes": ["Of the sites that DFT relaxed, the cheapest is Sc1.", "Relaxing moves the nearest atoms: 12 Pd by 0.02 Å inwards.", "A learned potential (PET-OMat) gave DFT its first guesses, and found no other low minimum by pushing the atoms around this vacancy. Also relaxed: Sc2, 0.12 eV higher (its largest move is Sc's 0.04 Å)."]}, "run_times": {"this_property": ["The learned potential PET-OMat, relaxations of a supercell with a vacancy (79 atoms, 2 defect positions): 39 s on 16 vCPUs (Intel Xeon).", "r²SCAN relaxation in a fixed cell, 3 runs (18 k-points, 4 steps): from 45 s (80 atoms) to 83 s (79 atoms) on 16 vCPUs (AMD EPYC), summing to 3.4 min.", "r²SCAN single point, 9 runs: from 45 s (79 atoms, 18 k-points) to 9.2 min (79 atoms, 120 k-points) on 16 vCPUs (AMD EPYC), summing to 26 min.", "r²SCAN single point (16 atoms, 90 k-points): 24 s on 4 vCPUs (AMD EPYC).", "Together these used 8.1 vCPU-hours.", "Its runs, timed or not, include those on the perfect crystal, but not any shared ones behind its element's energy."]}}